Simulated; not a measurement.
{"title": "A matched pair for the selective deposition of HfO₂: HfCl₄, with aniline as the inhibitor, on TaN(100) and on SiO₂", "precursor": "HfCl₄ [hafnium tetrachloride]", "inhibitor": "aniline", "co-reactant": "H₂O [water]", "series": ["Selective deposition: HfCl₄ [hafnium tetrachloride], after aniline, on two surfaces. The first is each member in turn, and the second is amorphous SiO₂ with 4.1 OH per nm²", "Selective deposition: each precursor, after aniline, on two surfaces. The first is bare cubic TaN(100), distorted, and the second is amorphous SiO₂ with 4.1 OH per nm²", "Selective deposition: HfCl₄ [hafnium tetrachloride], after each inhibitor, on two surfaces. The first is bare cubic TaN(100), distorted, and the second is amorphous SiO₂ with 4.1 OH per nm²"], "method": "Plane-wave PAW DFT, on periodic slabs. Learned potentials quenched any glass and proposed the poses and paths, and r²SCAN+rVV10 refined the lowest, so it gives the structures, bond lengths and charges. The other functionals' energies are single points on those structures, with hybrids only where the slab has a gap. A lower pose or path may exist, and only a few sorts of first reaction were searched. On a layer those were up to three sorts at what is left of the surface, and one attack on the inhibitor.", "known_errors": "Such calculations failed our test of whether they predict a measured selectivity. A kinetic rule, which we fixed beforehand, turned their energies into a call of growth on one surface, on the other, or with no selectivity. It was right for 22 of 50 published cases (44%), where always saying “no selectivity” is right for 25. Of the 25 selective cases it got 6 and had 3 backwards, and it called 9 of the other 25 selective. Where all the functionals agreed it was right for 19 of 38. On 24 further cases it got 11, as does that same guess. This tests the slabs, the energies and that rule together, and says nothing of any one energy's accuracy. The simpler comparisons of rates that are given here weren't tested themselves, and neither they nor the methods' agreement should be read as a forecast of whether or where a film grows. Each surface is one small, ideal patch, which is taken to stay as it is. A rate is that of the most reactive site that was found, however scarce, so a face with few such sites can seem as reactive as one with many. Steps, grain boundaries, dirt, later reactions, the precursor's decomposition in the gas and the growth of nuclei are left out, so a ratio of first steps' rates isn't a film's selectivity. This method's transition states missed our check against measurements: r²SCAN+rVV10 put 18 of 19, mostly of small molecules on silicon and metals, lower against the gas than experiments do, and was off by 0.38 eV on average (76% of their mean size, or 3.7 decades in a rate at 250 °C), and rev-vdW-DF2 by 0.30 eV (59%). A second check judged r²SCAN+rVV10's mean errors by pass marks that we fixed beforehand. Its measurements are mostly of small molecules, and its desorptions mostly of weakly bound ones, near 200 K. The 55 free-energy barriers to desorption from metals were 22% off, mostly too high, which passes, but is no better than guessing one value for all (rev-vdW-DF2 was 30% off, mostly too low, and misses). Without Au and Ag r²SCAN+rVV10's error is 32%, which would miss. The 31 on bare oxides and graphite were 18% off, which passes (rev-vdW-DF2 was 29% off, and misses). The 20 prefactors of desorption were 1.5 decades off, mostly too high, which only just passes, but is no better than guessing one value for all. The 16 free-energy barriers to a first reaction on metals were 26% off, mostly too low, which misses (rev-vdW-DF2 was 26% off, mostly too low, and misses). The 14 free-energy barriers to a layer's decomposition on metals were 51% off, mostly too high, which misses, and is no better than guessing one value for all (rev-vdW-DF2 was 50% off, and misses). The worst was four times too high, in a perfect layer that left its fragments no free site, and 3 more layers gave no value. The 10 chances that a precursor reacts at a collision were 4.2 decades off, too high in 8, which misses, and is no better than guessing one value for all (rev-vdW-DF2 was 4.0 decades off, too high in 8, and misses). About half of those references are our estimates from the dose that saturates a face, whereas the calculation is for its best site. The 12 chances that H₂ or CH₄ reacts at a collision with a metal were 1.6 decades off, too high in 12, which passes (rev-vdW-DF2 was 1.0 decades off, too high in 10, and passes). The 43 full layers' densities were 27% off, which misses. On metals the outcome was right for 42 of 43 molecules that react on heating, and 18 of 27 that leave whole, which misses. Another 5 of its slowest cases hadn't ended. No rate was checked for a precursor of Mo, Ru or Hf, on a native oxide, or for any precursor on a layer. The TaN(100) slab isn't in its lowest form. The values here count from the slab as it was prepared, unless they say otherwise. We didn't test whether a state has taken a lower form. Our TaN(100) has only three planes, which may be too few. The SiO₂ slab isn't in its lowest form. The values here count from the slab as it was prepared, unless they say otherwise.", "definitions": "Energies are electronic ones, in eV, with no zero-point term. A binding energy, a top and a reaction energy count from the surface and the molecule apart, and are negative where they lie lower. A reaction's top is its highest saddle, or what stands in for one, and its products may lie higher still. Its barrier is that top above the whole molecule's bound state, as it's given. No barrier was searched between that state and the gas or a path's start, so the desorption barrier is taken as the binding's size. A reaction's values are those of the site where its path was followed, and its product may lie lower at another. A table of the fastest reaction's rates takes each method's own fastest at each temperature. But on a layer each reaction's way in from the gas was followed too, and gives the top where it's the harder step. A layer's loss counts from the intact layer, with any co-reactant apart. It's that of one of the better-held molecules, so a weaker one may go sooner, and the last ones later. A method that has no value for it is given r²SCAN+rVV10's in the fates. Those and the uptakes are a freshly dosed layer's, before any co-reactant. A star marks what is bound to the surface, and ·H a molecule or ligand that has taken up a hydrogen.", "rates": {"about": "Rates are by transition-state theory, from each named method's energies on r²SCAN+rVV10's structures, with a value for each temperature. The spread is the range of the methods' logarithms. rev-vdW-DF2 and optB88-vdW are close kin, so their agreement shows little. Gases are ideal, with their translation, rigid rotation, symmetry number and spin. Calculated vibrations are r²SCAN+rVV10's harmonic ones, of the whole molecule and of the surface's light atoms that it engages. A small imaginary one counts as real, and any under 50 cm⁻¹ is raised to that. Vibrations from the clean face are r²SCAN+rVV10's harmonic ones for the same sort of state without the inhibitor, so they leave out any entropy that crowding takes. Estimated vibrations come from a rule of ours, which turns a gas's rigid motions into soft vibrations and is fitted to calculated ones, so their prefactors are only typical ones. On 919 calculated states, most of them outside that fit, it misses the free energy's thermal part by 12% on average (about 13-fold in a rate at 280 °C), and by far more with bulky ligands, so it's shifted to match a like calculated state where there is one. Every site is taken to cover 0.2 nm², to match the calculated one, to ignore its neighbours and to trap each molecule that strikes it while it's empty. Desorption follows from that by detailed balance. “At once” marks a constant over kT/h, about 10¹³ s⁻¹, where this theory fails and no spread is given. A reaction's rate is how fast an unreacted site is converted for good, if that were its only reaction. A product can fall back until its by-product leaves, or until a further step uses it up, which is assumed to take a second. Only the time that a site spends unreacted is counted, so a rate can exceed that step's. A layer's group that leaves as a molecule counts as lost only once it's in the gas. An H atom that splits off an arriving molecule on a metal is assumed not to return. The rate includes the wait for a molecule, so it can't exceed the collisions, and methods that all reach that limit may still differ on the barrier. Tunnelling, other conformers and a weakly bound molecule's free gliding are left out, so the spread isn't the whole error. These are single steps on an ideal face, and not rates of growth.", "celsius": [150, 250, 350], "pressures_Pa": {"precursor": 10, "inhibitor": 100, "co-reactant": 100}}, "surfaces": {"TaN(100)": {"is": "bare cubic TaN(100), distorted", "note": "Real cubic TaN has vacancies. This perfect, thin slab distorts, which lifts one top N in four and lowers the energy by about 0.17 eV for each top Ta. That pattern is this cell's, not a measured one, and an adsorbate can change it.", "work_function_eV": {"r²SCAN+rVV10": 3.34}}, "SiO₂": {"is": "amorphous SiO₂ with 4.1 OH per nm²", "note": "This is one patch of 1.5 nm² of one glass, whose sites differ from each other and from other patches'. It has strained small rings, and hollows about 5 Å deep.", "slab's_band_edges_from_the_vacuum_eV": {"r²SCAN+rVV10": {"highest_filled": -8.15, "lowest_empty": -1.93}, "HSE06-D3(BJ)": {"highest_filled": -9.09, "lowest_empty": -1.75}}}}, "precursor_on_the_clean_surfaces": {"TaN(100)": {"whole_molecule": {"held_by": "1 bond between its Hf and the face's N and 4 bonds between its Cl and the face's Ta", "shortest_distances_Å": {"its Hf to the face's N": 2.07, "its Cl to the face's Ta": 2.53}, "its_most_stretched_bond": "Hf–Cl, by 9%", "bader_charge_of_the_bound_molecule_e": -0.74, "binding_energy_eV": {"r²SCAN+rVV10": -4.22, "rev-vdW-DF2": -3.62, "optB88-vdW": -3.67, "spread": "0.60 eV (14%)"}, "vibrations": "calculated", "desorption": {"log10_prefactor_per_second_at_250_C": 18.7, "log10_rate_constant_per_second": {"r²SCAN+rVV10": [-30.2, -20.8, -14.5], "rev-vdW-DF2": [-23.0, -15.0, -9.6], "optB88-vdW": [-23.7, -15.5, -10.1], "spread": [7.2, 5.8, 4.9]}}}, "fastest_reaction_by_r²SCAN+rVV10_at_250_C": {"equation": "HfCl₄ → HfCl₃* + Cl*", "doubts": ["Some of these results are doubtful; see the notes after them."], "sort": "scission of its Hf–Cl bond", "lengths_at_its_top_Å": {"Hf–Cl, parting": 3.65}, "bader_charge_of_the_gas's_atoms_at_its_end_e": -0.91, "vibrations": "calculated", "log10_prefactor_per_second_at_250_C": 13.0, "notes_on_the_results": {"doubts": ["An approximate top stands in for its transition state, so its rate is rough. By r²SCAN+rVV10 at 250 °C its product mostly falls back, so its rate rests on the assumed further step, and would be higher if that is quicker.", "Its saddle is DFT's version of a proposed path's top, and wasn't joined to the reactants and the product, so a higher one may lie on the way.", "Its reaction energy is that of a lower form of the product, to which no way was calculated."]}}}, "SiO₂": {"cell": "1.45 nm², 101 atoms before the gas, 1×1 k-points and 540 eV", "whole_molecule": {"held_by": "2 bonds between its Hf and the face's O and 2 hydrogen bonds between its Cl and the face's H", "shortest_distances_Å": {"its Hf to the face's O": 2.32, "its Cl to the face's H": 2.36}, "its_most_stretched_bond": "Hf–Cl, by 6%", "bader_charge_of_the_bound_molecule_e": -0.04, "binding_energy_eV": {"r²SCAN+rVV10": -1.32, "rev-vdW-DF2": -1.03, "optB88-vdW": -1.28, "HSE06-D3(BJ)": -1.36, "ωB97M-V": -1.44, "spread": "0.41 eV (31%)"}, "vibrations": "calculated", "desorption": {"log10_prefactor_per_second_at_250_C": 17.4, "log10_rate_constant_per_second": {"r²SCAN+rVV10": [3.0, 5.7, 7.6], "rev-vdW-DF2": [8.5, 9.9], "optB88-vdW": [3.5, 6.2, 8.0], "HSE06-D3(BJ)": [2.5, 5.4, 7.3], "ωB97M-V": [1.6, 4.6]}}}, "fastest_reaction_by_r²SCAN+rVV10_at_250_C": {"equation": "O–H* + HfCl₄ → O–HfCl₃* + HCl", "sort": "exchange of its Cl with the face's O–H", "lengths_at_its_top_Å": {"O–H, parting": 1.39, "H–Cl, forming": 1.43, "Hf–O, forming": 2.1}, "reaction_energy_with_the_by_product_in_the_gas_eV": {"r²SCAN+rVV10": -0.56, "rev-vdW-DF2": -0.43, "HSE06-D3(BJ)": -0.66, "ωB97M-V": -0.67}, "desorption_barrier_of_the_by_product_eV": {"r²SCAN+rVV10": 0.5, "rev-vdW-DF2": 0.4, "optB88-vdW": 0.49, "HSE06-D3(BJ)": 0.43, "ωB97M-V": 0.49, "spread": "0.10 eV (20%)"}, "vibrations": "calculated", "log10_prefactor_per_second_at_250_C": 12.5}}}, "inhibitor_on_the_clean_surfaces": {"TaN(100)": {"doubts": ["Some of these results are doubtful; see the notes after them."], "whole_molecule": {"held_by": "5 bonds between its C and the face's Ta", "shortest_distances_Å": {"its C to the face's Ta": 2.34}, "its_most_stretched_bond": "C–C, by 11%", "bader_charge_of_the_bound_molecule_e": -0.93, "binding_energy_eV": {"r²SCAN+rVV10": -2.37, "rev-vdW-DF2": -2.13, "optB88-vdW": -2.14, "spread": "0.24 eV (10%)"}, "vibrations": "calculated", "desorption": {"log10_prefactor_per_second_at_250_C": 19.1, "log10_rate_constant_per_second": {"r²SCAN+rVV10": [-9.0, -3.6, 0.0], "rev-vdW-DF2": [-6.1, -1.2, 2.0], "optB88-vdW": [-6.2, -1.4, 1.9], "spread": [2.9, 2.4, 2.0]}}}, "fastest_reaction_by_r²SCAN+rVV10_at_250_C": {"equation": "aniline → NHPh* + H*, by N–H scission, with the H going to the face's N", "doubts": ["Some of these results are doubtful; see the notes after them."], "sort": "scission of its N–H bond at the face's N", "lengths_at_its_top_Å": {"N–H, parting": 1.33, "H–N, forming": 1.29}, "bader_charge_of_the_gas's_atoms_at_its_end_e": -0.32, "vibrations": "calculated and estimated", "log10_prefactor_per_second_at_250_C": 13.8, "notes_on_the_results": {"doubts": ["By r²SCAN+rVV10 at 250 °C its H could return within a second, so its rate holds only if that H is carried off.", "Its reaction energy is that of a lower form of the product, to which no way was calculated."]}}, "other_reactions": [{"equation": "aniline → C₆H₆N* + H*, by C–H scission, on the face's metal atoms", "doubts": ["Some of these results are doubtful; see the notes after them."], "notes_on_the_results": {"doubts": ["Its reaction energy is that of a lower form of the product, to which no way was calculated."]}}, {"equation": "aniline → NHPh* + H*, by N–H scission, on the face's metal atoms"}], "notes_on_the_results": {"doubts": ["The single point of the bound molecule has a force of 0.13 eV/Å, where the run that made its structure had 0.02. That run had no spin, and the single point has moments."]}}, "SiO₂": {"cell": "1.45 nm², 101 atoms before the gas, 1×1 k-points and 540 eV", "whole_molecule": {"held_by": "1 hydrogen bond between its N and the face's H", "shortest_distances_Å": {"its N to the face's H": 1.73}, "bader_charge_of_the_bound_molecule_e": 0.11, "binding_energy_eV": {"r²SCAN+rVV10": -1.13, "rev-vdW-DF2": -1.03, "optB88-vdW": -1.3, "HSE06-D3(BJ)": -1.16, "ωB97M-V": -1.17, "spread": "0.27 eV (24%)"}, "vibrations": "calculated", "desorption": {"log10_prefactor_per_second_at_250_C": 17.4, "log10_rate_constant_per_second": {"r²SCAN+rVV10": [5.1, 7.5, 9.0], "rev-vdW-DF2": [6.3, 8.5, 9.9], "optB88-vdW": [3.1, 5.8, 7.7], "HSE06-D3(BJ)": [4.7, 7.2, 8.8], "ωB97M-V": [4.7, 8.7]}}}, "fastest_reaction_by_r²SCAN+rVV10_at_250_C": {"equation": "OH* + aniline → NHPh* + H₂O", "doubts": ["Some of these results are doubtful; see the notes after them."], "sort": "condensation of its N–H with the face's O–H group", "lengths_at_its_top_Å": {"N–H, parting": 1.34, "O–H, parting": 1.34, "Si–N, forming": 1.85, "H–O, forming": 1.18}, "desorption_barrier_of_the_by_product_eV": {"r²SCAN+rVV10": 0.5, "rev-vdW-DF2": 0.38, "optB88-vdW": 0.46, "HSE06-D3(BJ)": 0.39, "ωB97M-V": 0.47, "spread": "0.12 eV (24%)"}, "vibrations": "calculated", "log10_prefactor_per_second_at_250_C": 11.8, "notes_on_the_results": {"doubts": ["An approximate top stands in for its transition state, so its rate is rough.", "Its top is a saddle that a separate search of ours found, and wasn't converged again here."]}}, "other_reactions": [{"equation": "aniline → NHPh* + H*, by N–H scission, opening one of the face's Si–O bonds", "r²SCAN+rVV10": {"reaction_energy_eV": -0.46}, "notes_on_the_results": {"doubts": ["At 250 °C its product mostly falls back."]}}]}}, "inhibitor_layers": {"TaN(100)": {"form": "a layer of C₆H₆N from aniline, held by C–Ta and N–Ta bonds (aniline → C₆H₆N* + ½ H₂)", "doubts": ["Some of these results are doubtful; see the notes after them."], "molecules_in_the_cell": 6, "molecules_per_nm2": 3.9, "height_Å": 5.5, "bonds_to_the_face": {"N–Ta": {"for_each_molecule": 1.0, "mean_Å": 2.26}, "C–Ta": {"for_each_molecule": 1.0, "mean_Å": 2.25}}, "share_of_the_face_hidden_from_above": 0.91, "widest_opening_from_above_Å": 1.7, "widest_opening_with_one_missing_Å": 2.9, "energy_of_adding_the_first_eV": {"r²SCAN+rVV10": -1.86, "rev-vdW-DF2": -1.61, "optB88-vdW": -1.74, "spread": "0.25 eV (13%)"}, "loss_by_H₂O": {"equation": "C₆H₆N* + H₂O → aniline + OH*", "doubts": ["Some of these results are doubtful; see the notes after them."], "reaction_energy_with_the_by_product_in_the_gas_eV": {"r²SCAN+rVV10": 0.46, "rev-vdW-DF2": 0.35, "optB88-vdW": 0.45, "spread": "0.11 eV (24%)"}, "vibrations": "calculated", "log10_rate_per_molecule_per_second": {"r²SCAN+rVV10": [0.7, 3.9, 4.7], "rev-vdW-DF2": [3.7, 5.1, 5.4], "optB88-vdW": [2.2, 4.2, 4.8], "spread": [3.0, 1.2, 0.7]}, "notes_on_the_results": {"doubts": ["This is of H₂O's binding. The program warned of the electronic state or energy of the bound molecule (unconfirmed state)."]}}, "notes_on_the_results": {"doubts": ["The program warned of the clean slab (uncompensated moments).", "The single point of the cell with 5 molecules lies 0.10 eV below its relaxation's last energy, so the two are in unlike electronic states.", "The program warned of the cell with 6 molecules (unconfirmed state)."]}}, "SiO₂": {"form": "a layer of C₆H₆N from aniline, held by N–Si bonds, in place of some of the face's OH (aniline + OH* → C₆H₆N* + H₂O)", "molecules_in_the_cell": 5, "molecules_per_nm2": 3.4, "height_Å": 3.9, "bonds_to_the_face": {"N–Si": {"mean_Å": 1.7}}, "hydrogen_bonds": {"the face's O–H to its N": {"for_each_molecule": 0.2, "mean_Å": 1.78}, "its N–H to the face's O": {"for_each_molecule": 0.2, "mean_Å": 2.17}}, "share_of_the_face_hidden_from_above": 0.81, "widest_opening_from_above_Å": 3.2, "widest_opening_with_one_missing_Å": 4.3, "energy_of_adding_the_first_eV": {"r²SCAN+rVV10": 0.11, "rev-vdW-DF2": 0.12, "optB88-vdW": -0.07, "HSE06-D3(BJ)": -0.05, "ωB97M-V": 0.0, "spread": "0.19 eV (173%)"}, "notes_on_the_results": {"doubts": ["By r²SCAN+rVV10 this form wouldn't be taken up in 100 s at 100 Pa and then stay for a second, between 100 and 300 °C, so the layer may not form.", "At 200 °C, with the inhibitor at 100 Pa and what it gives off at 0.1 Pa, this layer's free energy is about 0.4 eV a cell above that of a layer of 1 molecule, by r²SCAN+rVV10 and a lone molecule's thermal terms. So it would fill only with more of the inhibitor, or less of that gas."]}}}, "precursor_on_a_full_layer": {"SiO₂": "It wasn't calculated, since this layer isn't shown to stay at any of these temperatures, by any of the methods."}, "precursor_on_a_layer_with_one_molecule_missing": {"TaN(100)": {"not_searched": ["No further reaction was searched, since in the learned potential the precursor reacts freely with the face itself."], "whole_molecule": {"held_by": "bonding of its Hf to the face's N, bonding of its Cl to the face's Ta, bonding of its Hf to an inhibitor's C and hydrogen bonding of its Cl to an inhibitor's H", "shortest_distances_Å": {"its Cl to the face's Ta": 2.52, "its Hf to the face's N": 2.22}, "height_of_its_Hf_above_the_undisturbed_layer's_highest_heavy_atom_Å": -2.5, "bader_charge_of_the_bound_molecule_e": -0.45, "binding_energy_eV": {"r²SCAN+rVV10": -3.04, "rev-vdW-DF2": -2.57, "optB88-vdW": -2.67, "spread": "0.47 eV (15%)"}, "vibrations": "estimated", "desorption": {"log10_prefactor_per_second_at_250_C": 18.8, "log10_rate_constant_per_second": {"r²SCAN+rVV10": [-16.6, -9.8, -5.2], "rev-vdW-DF2": [-11.0, -5.3, -1.4], "optB88-vdW": [-6.2, -2.2]}}}, "fastest_reaction_by_r²SCAN+rVV10_at_250_C": {"equation": "HfCl₄ → HfCl₃* + Cl*", "doubts": ["Some of these results are doubtful; see the notes after them."], "sort": "scission of its Hf–Cl bond", "lengths_at_its_top_Å": {"Hf–Cl, parting": 3.25}, "vibrations": "from the clean face and estimated", "log10_prefactor_per_second_at_250_C": 13.1, "notes_on_the_results": {"doubts": ["By r²SCAN+rVV10 at 250 °C its product mostly falls back, so its rate rests on the assumed further step, and would be higher if that is quicker.", "The single point of the reaction's top lies 0.06 eV below the run that made its structure, so the two are probably in different electronic states."]}}}, "SiO₂": "It wasn't calculated, since this layer isn't shown to stay at any of these temperatures, by any of the methods."}, "comparison": {"about": "These are calculated steps on ideal slabs, and no forecast of whether or where a film grows, even where the methods agree. A rule that we built on such steps called 22 of 50 published cases of selective deposition rightly (44%), where always saying “no selectivity” gets 25. What follows comes from the same states as the rates above. The precursor's uptake is how often an empty site gains it for at least a second. Where the bound molecule stays that long, every collision is assumed to count, less any that a calculated saddle before that state turns back. Otherwise it's the collisions times the chance of its likeliest reaction that leaves its central atom there. It has a range where a product can fall back or carry that atom off, or where the whole molecule, if it ignored its neighbours, would fill most sites but leaves within a second, as the further step that uses that state up takes a second or no time. Where r²SCAN+rVV10 has a by-product leave within that second, its calculated exit is the further step, and gives no range. By our own criterion the inhibitor stays where a lone molecule takes the layer's form within 100 s at 100 Pa, and then can't return to the gas within a second. A form that loses an H to a metal, or an acidic one to a bare metallic nitride's N or a metal's adsorbed O (whose hop to the metal is assumed), stays instead unless it's over 0.2 eV uphill in free energy, with that H adsorbed or gone as H₂ at 0.1 Pa, and always where we lack the H's energy. The layer is then taken to be complete, unless heat removes one of its molecules, or takes one over the top of a scission on a metal (other than a β hydrogen's), within a second, which may only thin it, and the precursor then has no rate. Nor has it where a form that wouldn't last crosses such a top, or loses one of two fragments other than H, sooner than it returns to the gas. Otherwise, where no form stays the surface is taken to be clean, though a few molecules may still break there, and where only another form does, whose layer wasn't calculated, the precursor has no rate. A layer is full by our own cut-off on what a further molecule gains, and a missing molecule's site is as it was before the inhibitor came. Further bonds, cross-links and reactions of a molecule's leftover ligands are left out, and only a few sorts of loss were searched. A form that has given off a by-product is assumed not to return, though on a hydroxylated oxide it might, by taking a neighbouring OH's proton.", "the_inhibitor's_fate": {"TaN(100)": {"note": "These leave out its decomposition, which has no calculated rate.", "r²SCAN+rVV10": ["stays unless it decomposes", "stays unless it decomposes", "stays unless it decomposes"], "rev-vdW-DF2": ["stays unless it decomposes", "stays unless it decomposes", "stays unless it decomposes"], "optB88-vdW": ["stays unless it decomposes", "stays unless it decomposes", "stays unless it decomposes"]}, "SiO₂": {"r²SCAN+rVV10": ["reacts too slowly to stay", "reacts too slowly to stay", "reacts too slowly to stay"], "rev-vdW-DF2": ["reacts too slowly to stay", "reacts too slowly to stay", "reacts too slowly to stay"], "optB88-vdW": ["reacts too slowly to stay", "reacts too slowly to stay", "reacts too slowly to stay"], "HSE06-D3(BJ)": ["reacts too slowly to stay", "reacts too slowly to stay", "reacts too slowly to stay"], "ωB97M-V": ["reacts too slowly to stay", "reacts too slowly to stay", "reacts too slowly to stay"]}}, "log10_of_the_precursor's_uptake_on_TaN(100)_over_that_on_SiO₂": {"without the inhibitor": {"r²SCAN+rVV10": [0.0, 0.0, 0.0], "rev-vdW-DF2": [0.1, 0.4, 1.0], "optB88-vdW": [0.0, 0.0, 0.1], "spread": [0.1, 0.4, 1.0]}}, "at_250_C": {"the inhibitor": "By r²SCAN+rVV10, on TaN(100) the inhibitor stays unless it decomposes, and on SiO₂ it reacts too slowly to stay. On TaN(100) H₂O removes a better-held molecule of the layer in very roughly 10^-4 s (C₆H₆N* + H₂O → aniline + OH*, +0.5 eV). What that leaves can differ from the calculated gap. On TaN(100) no rate is given for the layer's loss by heat. On SiO₂ the inhibitor would react in about 10^4.9 s, so a longer dose or a slightly lower barrier would leave some of it. On SiO₂ the inhibitor's own barrier is rough, as its top is no saddle.", "without the inhibitor": "By r²SCAN+rVV10, on TaN(100) the precursor binds by 4.2 eV and stays, and is assumed to be taken up at every collision, which is an upper limit, as any barrier on its way in is left out. On SiO₂ the precursor is taken up by reacting (O–H* + HfCl₄ → O–HfCl₃* + HCl), at about 10^4 s⁻¹. Its calculated uptake is within tenfold on the two by all 3 methods. It's over 1 s⁻¹ on both by all 3 methods."}}, "run_times": {"about": "Measured hours of all the calculations that this pair draws on, most of which other records share. A card is a GPU.", "programs": ["dft", "dft", "PET-MAD-S 1.6.0", "simple-dftd3 1.7"], "r²SCAN+rVV10": {"core_hours": 5310.11}, "rev-vdW-DF2": {"core_hours": 430.28}, "optB88-vdW": {"core_hours": 447.23}, "HSE06-D3(BJ)": {"core_hours": 2.75, "card_hours": 0.1}, "ωB97M-V": {"core_hours": 6.97, "card_hours": 0.2}, "searches, and other runs": {"core_hours": 818.09, "card_hours": 0.21}}}